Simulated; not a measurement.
{"formula": "Pd2Te3", "space_group": "R-3m", "property": "relaxed structure and formation energy", "method": {"name": "r²SCAN+rVV10", "program": "dft", "known_error": "On layered crystals in our tests, it missed measured formation enthalpies by 0.08 eV per atom and volumes by 1.9% on average. Its competing phases and elements may have used any of our builds. Put on one zero, their energies agreed within 0.13 meV per atom in nine of ten, but about one magnetic run in fifty ended in another state."}, "notes": ["A learned potential took the relaxation's first steps, and DFT finished it. No distortion of lower symmetry was looked for, except any that an order of spins or orbitals brings, so the crystal may be unstable against one.", "The values with spin–orbit coupling rest on a further run, with no atom moved. All the others leave it out.", "The hull is built from a list of measured and predicted phases of these elements, in the same method. Most of those were relaxed by a learned potential and then loosely by DFT, which in a few left the potential's cell as it was.", "In our tests the cohesive energies of 22 transition metals missed by 0.4 eV per atom on average, and a compound carries its elements' errors in proportion.", "The states at the Fermi level are averaged over about 0.1 eV.", "A label such as Te1 counts that element's sites, in the structure's order.", "The formation energy is relative to fcc Pd (ferromagnetic in r²SCAN+rVV10, unlike the real metal; the moments lower that metal by about 10 meV per Pd atom) and trigonal Te."], "structure": {"cell": {"a": 3.995, "c": 25.081}, "sites": [["Pd", "6c", 0, 0, 0.3991], ["Te", "3a", 0, 0, 0], ["Te", "6c", 0, 0, 0.2138]], "relaxed_in": "r²SCAN+rVV10", "before_relaxation": {"source": "a calculated one from the Alexandria database", "space_group": "R-3m", "cell": {"a": 4.052, "c": 25.176}, "sites": [["Pd", "6c", 0, 0, 0.3989], ["Te", "3a", 0, 0, 0], ["Te", "6c", 0, 0, 0.2147]]}}, "values": {"formation_energy_eV_per_atom": -0.311, "energy_above_hull_meV_per_atom": 48, "cohesive_energy_eV_per_atom": 3.59, "band_gap_eV": 0.0, "states_at_fermi_level_per_eV_per_atom": 0.51, "unenhanced_sommerfeld_coefficient_mJ_per_K2_per_mol_of_atoms": 1.21, "density_g_per_cm3": 8.56, "volume_Å3_per_atom": 23.11, "magnetic_order": "none", "formation_energy_with_spin_orbit_eV_per_atom": -0.305, "band_gap_with_spin_orbit_eV": 0.0, "states_at_fermi_level_with_spin_orbit_per_eV_per_atom": 0.52, "dimensions_of_bonding": 2, "is_polar": false, "nearest_neighbours_Å": {"Pd–Te": 2.67}, "neighbours": {"Pd": "6 Te (3 at 2.67 and 3 at 2.84 Å) [PdTe₆ octahedron, angles 87 to 97°]", "Te1": "6 Pd at 2.84 Å", "Te2": "3 Pd at 2.67 Å"}, "shortest_distances_of_other_pairs_Å": {"Pd–Pd": 3.99}, "lowest_mixture_of_other_formulas": [{"formula": "PdTe2", "space_group": "P-3m1", "share_of_atoms": 0.75, "formation_energy_eV_per_atom": -0.349, "structure_is_from": "the Materials Project"}, {"formula": "Pd3Te2", "space_group": "R32", "share_of_atoms": 0.25, "formation_energy_eV_per_atom": -0.389, "structure_is_from": "OQMD"}], "energy_above_that_mixture_meV_per_atom": 48}, "notes_on_the_results": {"notes": ["Through its 6 Te, Pd shares edges with 9 Pd, and corners with 3 Pd (Pd–Te–Pd 180°).", "The strongest bonds, judged by their lengths, form layers, and the shortest contact between those is Te–Te at 3.30 Å.", "Another structure of this formula, one from OQMD in space group P-3m1, lies 36 meV per atom below the crystal. That structure has a formation energy of −0.347 eV per atom and 23.2 Å³ per atom, and is listed with 10 atoms in its primitive cell. On its own mesh of k-points, that structure's gap is zero in r²SCAN+rVV10.", "No lower state came from starting with parallel or opposed spins."]}, "run_times": {"relaxation_and_ground_state": ["The learned potential PET-MAD, first guess at the structure, which DFT may not use (5 atoms): 11 s on 4 vCPUs (AMD EPYC).", "r²SCAN+rVV10 single point, 9 runs: from 7 s (5 atoms, 392 k-points, light settings) to 15 s (10 atoms, 169 k-points, spin-polarised, light settings) on 4 vCPUs (AMD EPYC), summing to 1.7 min.", "r²SCAN+rVV10 single point, 2 runs (10 atoms, 196 k-points, spin-polarised, light settings): 10 s each on 16 vCPUs (AMD EPYC).", "r²SCAN+rVV10 relaxation (5 atoms, 392 k-points, 7 steps): 19 s on 4 vCPUs (AMD EPYC).", "r²SCAN+rVV10 relaxation (5 atoms, 800 k-points, 6 steps): 10 s on 16 vCPUs (AMD EPYC).", "r²SCAN+rVV10 single point with band energies (5 atoms, 400 k-points, bands at 276 k-points): 7 s on 16 vCPUs (AMD EPYC).", "r²SCAN+rVV10 single point with density of states (5 atoms, 200 k-points, 1,600-point k-mesh for the density of states): 12 s on 4 vCPUs (AMD EPYC).", "r²SCAN+rVV10+SOC single point with density of states (5 atoms, 200 k-points, 1,600-point k-mesh for the density of states): 15 s on 16 vCPUs (AMD EPYC).", "Together these used 23 vCPU-minutes."]}}